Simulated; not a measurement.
{"formula": "MgCdTe2", "space_group": "I-42d", "property": "lattice thermal conductivity", "of": {"temperature_K": 300}, "method": {"name": "the phonons' Boltzmann equation with three-phonon, four-phonon and isotope scattering, and wave-like tunnelling between branches, on forces from r²SCAN+rVV10", "program": "The DFT code, phono3py 4.13 and FourPhonon 1.3, with our own scripts for the force constants", "known_error": "In our test of r²SCAN near 300 K on 44 crystals that are bonded in three dimensions, it lay typically 13% above single crystals' measured values and 50% above polycrystals', and one in ten was off by a factor of 2."}, "notes": ["Mg and Cd are ordered here on sites with like surroundings, over which a real sample may mix them at random. The conductivity is the ordered model's. Scattering by disorder is left out, so the disordered alloy's may be several times lower, above all where it mixes unlike masses.", "The conductivity is a mean over directions, for the perfect lattice as it is at 0 K, whether or not that survives to this temperature.", "The force constants were fitted to the forces in 140 randomly displaced supercells, with Born charges found by perturbation theory with r²SCAN.", "The strongest bonds set the cubic forces' share, which says little of a loosely held atom.", "The carriers' medians are weighted by the heat that each mode carries, and that of the free path needn't be the product of the other two. These medians follow whichever modes still carry the heat, so more scattering can raise them.", "Branches are counted from the lowest at each wavevector.", "The phonons' mesh has 1,210 wavevectors, and a listed mode's share of the heat is that of all its equivalent wavevectors together. The modes nearest Γ also stand for the longer waves that the mesh misses, so their shares, and those of the lowest frequencies, depend on the mesh. The four-phonon rates are sampled at random, so the lifetime and share of a mode that is scattered mostly that way can be far off.", "Tunnelling between branches is in the conductivity, and is left out of the shares of the heat and of the medians. Tunnelling isn't calculated again for any figure in grains, with one isotope or without four-phonon scattering.", "The grains' walls are taken to scatter every phonon.", "Wavevectors q are in the reciprocal axes of the conventional cell.", "The values leave out spin–orbit coupling.", "The remaining notes are on the crystal's structure and ground state.", "The gap in r²SCAN+rVV10 is typically 20 to 30% too narrow, by our tests.", "With spin–orbit coupling a gap in r²SCAN+rVV10 is usually too narrow, so it needn't be nearer the real one than the gap without."], "structure": {"cell": {"a": 6.471, "c": 12.977}, "sites": [["Mg", "4a", 0, 0, 0], ["Cd", "4b", 0, 0, 0.5], ["Te", "8d", 0.2441, 0.25, 0.125]], "relaxed_in": "r²SCAN+rVV10", "starting_structure": "a calculated one from the Materials Project"}, "values": {"conductivity_W_per_m_K": 4.5, "conductivity_by_axis_W_per_m_K": {"a": 4.5, "b": 4.5, "c": 4.5}, "isotopically_pure_conductivity_W_per_m_K": 4.6, "conductivity_in_100_nm_grains_W_per_m_K": 1.9, "lattice_thermal_diffusivity_mm2_per_s": 3.9, "isochoric_heat_capacity_MJ_per_m3_K": 1.17, "heat_carriers": {"median_free_path_nm": 190, "median_speed_km_per_s": 1.7, "median_lifetime_ps": 99, "percent_of_heat_capacity_that_carries_half_the_heat": 0.54}, "frequency_below_which_heat_is_carried_cm-1": {"50%": 23, "90%": 57}, "percent_of_heat_by_frequency_cm-1": {"0 to 10": 16, "10 to 20": 29, "20 to 30": 26, "30 to 40": 12, "40 to 50": 5, "50 to 60": 4, "60 to 70": 2, "70 to 80": 2, "over 80": 4}, "percent_of_heat_by_branch": {"1": 29, "2": 32, "3": 20, "4": 2, "5": 2, "6": 2, "7 to 24": 12}, "modes_that_carry_the_most_heat": [{"branch": 2, "at": "q = (1/11, 0, 0)", "equivalent_wavevectors": 4, "frequency_cm-1": 9, "speed_km_per_s": 1.8, "lifetime_ps": 790, "percent_of_heat": 5.3}, {"branch": 3, "at": "q = (1/11, 0, 0)", "equivalent_wavevectors": 4, "frequency_cm-1": 15, "speed_km_per_s": 3.2, "lifetime_ps": 240, "percent_of_heat": 5.0}, {"branch": 1, "at": "q = (1/11, 0, 0)", "equivalent_wavevectors": 4, "frequency_cm-1": 8, "speed_km_per_s": 1.8, "lifetime_ps": 690, "percent_of_heat": 4.2}, {"branch": 2, "at": "q = (1/11, 0, 1/5)", "equivalent_wavevectors": 8, "frequency_cm-1": 14, "speed_km_per_s": 2.0, "lifetime_ps": 250, "percent_of_heat": 3.6}, {"branch": 3, "at": "q = (1/11, 0, 1/5)", "equivalent_wavevectors": 8, "frequency_cm-1": 24, "speed_km_per_s": 3.3, "lifetime_ps": 84, "percent_of_heat": 3.4}, {"branch": 3, "at": "q = (0, 0, 1/5)", "equivalent_wavevectors": 2, "frequency_cm-1": 17, "speed_km_per_s": 3.2, "lifetime_ps": 250, "percent_of_heat": 2.9}, {"branch": 3, "at": "q = (1/11, 1/11, 0)", "equivalent_wavevectors": 4, "frequency_cm-1": 23, "speed_km_per_s": 3.4, "lifetime_ps": 140, "percent_of_heat": 2.7}, {"branch": 2, "at": "q = (0, 0, 1/5)", "equivalent_wavevectors": 2, "frequency_cm-1": 10, "speed_km_per_s": 1.8, "lifetime_ps": 640, "percent_of_heat": 2.4}], "heat_capacity_weighted_anharmonic_linewidth_percent_of_frequency": 1.4, "cubic_forces_at_classical_thermal_displacements_percent_of_harmonic": 24, "four_phonon_percent_of_heat_carrying_phonons_scattering": 22, "tunnelling_percent_of_conductivity": 2}, "ground_state": {"method": "r²SCAN+rVV10", "program": "dft", "energy_above_hull_meV_per_atom": 3, "magnetic_order": "none"}, "notes_on_the_results": {"notes": ["The conductivity would be 32% higher without four-phonon scattering, and unchanged in the relaxation-time approximation.", "Our own correction for the longest sound waves, which phono3py's mesh samples poorly, gives 15% of the conductivity.", "A separate calculation of its harmonic spectrum, by frozen waves, found no imaginary mode at its own wavevectors."]}, "run_times": {"this_property": ["Drawing of randomly displaced supercells: 1 s on 4 vCPUs (Intel Xeon).", "r²SCAN+rVV10 single point, 110 runs: from 6 s (24 atoms, 12 k-points) to 20 s (40 atoms, 12 k-points) on 16 vCPUs (AMD EPYC), summing to 22 min.", "r²SCAN+rVV10 single point, 34 runs: from 11 s (24 atoms, 6 k-points) to 24 s (24 atoms, 2×2×2 k-mesh) on 4 vCPUs (AMD EPYC), summing to 9.3 min.", "r²SCAN DFPT permittivity and Born charges with their ground state (8 atoms, 75 k-points, 75-point k-mesh for the density and further k-points of its own for the field's response): 31 s on 16 vCPUs (AMD EPYC).", "phono3py and FourPhonon, phonon Boltzmann transport with three-phonon scattering and randomly sampled four-phonon processes, after a fit of force constants to given forces (8 atoms, 1,210 three-phonon q-points): 2.5 min on 16 vCPUs (AMD EPYC).", "Together these used 7.4 vCPU-hours."]}}